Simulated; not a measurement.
{"formula": "Zr3Ir2PdZnGa2", "space_group": "Amm2", "property": "Bader charges", "method": {"name": "r²SCAN, with Bader's analysis of the density", "program": "our DFT code", "known_error": "In our tests on over 100 crystals, our DFT code's and VASP's mean charges of an element differed by 0.01 e in the median, and by about 0.3 e at most, in perchlorates, where our DFT code's match a calculation with all the electrons."}, "notes": ["A Bader charge is not an oxidation state: in a salt it's usually smaller, and in an alloy it also counts how the atoms share the space.", "Our own script averages the atoms' charges, and gives any maximum of the density on a bond between two like atoms of a non-metal or metalloid to those atoms.", "Electrons between the atoms, as in an electride, count as an atom's unless the density has a maximum there.", "The values leave out spin–orbit coupling."], "values": {"mean_charges_e": {"Zr": 1.7, "Ir": -1.93, "Pd": -1.15, "Zn": -0.08, "Ga": 0.0}, "mean_basin_volumes_Å3": {"Zr": 13.5, "Ir": 23.9, "Pd": 20.1, "Zn": 14.8, "Ga": 15.6}}, "structure": {"cell": {"a": 3.369, "b": 12.574, "c": 7.282}, "sites": [["Zr", "2a", 0, 0, 0], ["Zr", "4d", 0, 0.1993, 0.3915], ["Ir", "4e", 0.5, 0.1682, 0.0927], ["Pd", "2a", 0, 0, 0.5979], ["Zn", "2b", 0.5, 0, 0.3237], ["Ga", "4e", 0.5, 0.1343, 0.7286]], "relaxed_in": "r²SCAN", "starting_structure": "a calculated one from the Open Quantum Materials Database"}, "ground_state": {"method": "r²SCAN", "program": "our DFT code", "energy_above_hull_meV_per_atom": 0, "magnetic_order": "none"}, "run_times": {"this_property": ["Our DFT code, r²SCAN single point with Bader charges (9 atoms, 600 k-points): 73 s on 4 vCPUs (AMD EPYC)."]}}